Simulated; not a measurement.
{"formula": "Co2NiIrAl4", "space_group": "R-3m", "property": "electric field gradients and quadrupole couplings", "method": {"name": "r²SCAN", "program": "our DFT code", "known_error": "These runs use our DFT code's usual PAW data, as the ground state did."}, "notes": ["The gradients are for atoms at rest. Vzz is the tensor's principal value of largest size. A coupling is the size of eQVzz/h, for the isotope's tabulated quadrupole moment Q (Stone, IAEA, INDC(NDS)-0833, 2021). A site's number counts its element's sites in the structure's order.", "Spin–orbit coupling is left out, which can move the gradients at and beside Ir. In our tests it moved some heavy elements' by next to nothing, and Bi's in Bi₂Se₃ by over half.", "At Co, Ni, Al1 and Al2, a coarser mesh of k-points may change the gradient by up to a quarter, or by 0.04 × 10²¹ V/m² where it is small.", "The gradients are those of the magnetic state, whose order, uneven filling of the orbitals or slight distortion can give a site a gradient or an asymmetry that the structure's symmetry forbids. Where it makes a site's atoms differ, the largest is given. An NQR line leaves out the hyperfine field of that order, which would split it.", "The remaining notes are on the crystal's structure and ground state.", "r²SCAN puts the magnetic metals Cr, Fe and Co too low in energy beside many of their compounds, so one that has been made can seem unstable, most of all where that element is among its competing phases.", "r²SCAN can give a metal moments that are too large, or that the real one lacks, and can choose the wrong order."], "caution": "Some of these results are doubtful; see the notes after them.", "structure": {"cell": {"a": 4.107, "c": 20.118}, "sites": [["Co", "6c", 0, 0, 0.2512], ["Ni", "3a", 0, 0, 0], ["Ir", "3b", 0, 0, 0.5], ["Al", "6c", 0, 0, 0.1233], ["Al", "6c", 0, 0, 0.3735]], "relaxed_in": "r²SCAN", "starting_structure": "a calculated one from the Alexandria database"}, "values": {"sites": {"Co": {"Vzz_1e21_V_per_m2": 0.1, "asymmetry": 0.02, "isotope": "59Co", "quadrupole_coupling_size_MHz": 0.982, "highest_NQR_line_MHz": 0.21}, "Ni": {"Vzz_1e21_V_per_m2": -1.56, "asymmetry": 0.45, "isotope": "61Ni", "quadrupole_coupling_size_MHz": 6.12, "highest_NQR_line_MHz": 3.16}, "Ir": {"Vzz_1e21_V_per_m2": 1.73, "asymmetry": 0.25, "Vzz_axis": "at 57° to its shortest bond (to Al)", "isotope": "191Ir", "quadrupole_coupling_size_MHz": 34.2, "highest_NQR_line_MHz": 17.3}, "Al1": {"Vzz_1e21_V_per_m2": 0.88, "asymmetry": 0.16, "isotope": "27Al", "quadrupole_coupling_size_MHz": 3.12, "highest_NQR_line_MHz": 0.932}, "Al2": {"Vzz_1e21_V_per_m2": -0.93, "asymmetry": 0.2, "isotope": "27Al", "quadrupole_coupling_size_MHz": 3.3, "highest_NQR_line_MHz": 0.982}}}, "ground_state": {"method": "r²SCAN", "program": "our DFT code", "energy_above_hull_meV_per_atom": 6, "magnetic_order": "antiferromagnetic"}, "notes_on_the_results": {"notes": ["At Ir, a coarser mesh of k-points changes the gradient by 13%.", "By Löwdin's projections in our DFT code, Ir's d orbitals hold 8.27 electrons, and dxy + dx²−y² − (dxz + dyz)/2 − dz² is +0.01, with z along the axis of Vzz. These counts move charge from anions to cations, so they compare only between sites with like neighbours, and to about 0.03 electron. A positive imbalance makes Vzz more positive, but uneven p orbitals, which aren't counted, often outweigh it.", "The gradient at Ir is less sure than the known error says.", "The gradient at Ni is less sure than the known error says. In our repeats of gradients over 0.3 × 10²¹ V/m² that passed our other checks, our DFT code's and VASP's sizes differed by over a quarter at 17 of 48 sites of Ni, against 4% of the sites of most other elements.", "The remaining notes are on the crystal's structure and ground state.", "In its magnetic order, a distortion strains the crystal by up to 0.4%, which is averaged out in the structure that is given."]}, "run_times": {"this_property": ["Our DFT code, r²SCAN single point with electric field gradients (16 atoms, 960 k-points, spin-polarised): 2.8 min on 16 vCPUs (Intel Xeon).", "Our DFT code, r²SCAN single point with electric field gradients on a coarser k-mesh as a check (16 atoms, 432 k-points, spin-polarised): 26 s on 16 vCPUs (Intel Xeon).", "Our DFT code, r²SCAN single point (16 atoms, 432 k-points, spin-polarised): 56 s on 16 vCPUs (AMD EPYC).", "Together these used 66 vCPU-minutes."]}}